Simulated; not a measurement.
{"material": "P6₃/mmc Ti₃Al(10-10) on Pnma Co₂Si(001)", "family": "joints between two conductors", "design": {"substrate": "Co2Si", "film": "Ti3Al", "fit": 1}, "method": "One abrupt interface between two stoichiometric slabs in vacuum, at 0 K, with the film strained to the substrate. Indices are on the axes of each space group's standard setting. Each crystal was relaxed beforehand in r²SCAN+rVV10 in VASP. The learned potential PET-MAD ranked its faces and endings, and with D3 chose the arrangement, and but for magnetic metals and some other magnets set the film's thinning and inner displacements and each slab's far face, which DFT holds as they are. r²SCAN+rVV10 in our DFT code (PAW, 480 eV, dipole correction) relaxed up to 6 Å on each side of the interface, and the same atoms of each slab alone, for up to three pairs of endings. The values are those of the pair with the highest work of separation less the cost of its two cuts, which is the potential's less what the bare slabs gain in DFT.", "check_against_measurements": {"summary": "The works were compared with published values for 30 pairs. The 6 pairs of solid elements, whose values rest on estimated surface energies, were 0.27 J/m² off (root mean square), but the 24 of a metal on a carbide, nitride or boride, mostly measured as liquid drops and then raised by 28% (the median by which the solid metals' calculated surface energies exceed their liquids' measured surface tensions), were 1.3 J/m² too high on average, and their differences hardly beat predicting none (1.15 against 1.26 J/m²). The work functions of 41 faces, nearly all of elements, were 0.31 eV off, and 0.11 eV too low on average. Works between other compounds, and the distance, are unchecked. About a fifth of the library was added after this comparison: most of its magnets, ordered alloys and semimetals, every crystal of over 24 atoms, and those with Pr, Nd or a noble gas.", "properties": {"work of separation": {"bar": "missed, with an error in a change of 1.18 J/m², against a bar of 0.45 and 1.44 for predicting no change", "least_change_taken_as_resolved": "1.45 J/m²"}, "contact potential": {"bar": "missed, with an error in a change of 0.41 eV, against a bar of 0.30 and 0.82 for predicting no change", "least_change_taken_as_resolved": "0.45 eV"}}}, "warnings": ["Co₂Si is taken to have no magnetic order, and so has no spin here, whether or not r²SCAN would give it a moment.", "Nothing tests how far the two crystals would react in time, or whether this interface could be grown. Other faces, endings or oxygen contents can give very different values."], "substrate": {"formula": "Co2Si", "space_group": "Pnma", "lattice_lengths_A": [4.798, 3.659, 6.982], "face": "(001)", "cells_in_the_ending": 1, "outer_planes_before_relaxing": "CoSi, Co at 1.1 Å, Co at 1.5 Å, CoSi at 2.4 Å", "on_the_relaxed_bare_face": "each element's outermost atom lies at a depth of 0.0 Å for Co and 0.2 Å for Si", "bare_work_function_eV": 4.78}, "film": {"formula": "Ti3Al", "space_group": "P6_3/mmc", "lattice_lengths_A": [5.74, 5.74, 4.624], "face": "(10-10)", "cells_in_the_ending": 1, "outer_planes_before_relaxing": "TiAl, Ti₂ at 0.8 Å, Ti₂ at 2.5 Å", "on_the_relaxed_bare_face": "each element's outermost atom lies at a depth of 0.0 Å for Ti and 0.1 Å for Al", "note": "The lattice lengths are the unstrained crystal's, and the bare levels the strained film's.", "bare_work_function_eV": 4.16}, "fit": "2 cells of Ti₃Al(10-10) on 3 of Co₂Si(001), with [0001] along [100], in 52.7 Å² and 120 atoms; the film is strained by +3.8% and −4.4% in the plane and +1.1% along its normal", "values": {"work_of_separation_J_per_m2": 4.37, "shortest_distance_across_A": 2.31, "contact_potential_eV": -0.62}, "standard_errors": {"contact_potential_eV": 0.32}, "definitions": {"work_of_separation_J_per_m2": "The energy to part the interface into two relaxed slabs, with the film still strained.", "shortest_distance_across_A": "The shortest distance between an atom of the substrate and one of the film.", "contact_potential_eV": "The film's work function less the substrate's, on the bare faces that join.", "standard_errors": "Rough allowances for tied endings, a field in a slab, charge in r²SCAN's bands or a semimetal's gap on the k-mesh. They aren't statistical, and leave out the method's own error."}, "search": ["the learned potential PET-MAD, with D3's dispersion, relaxed 32 placings of 2 pairs of endings, and has a work of separation of 4.79 J/m² for this one", "Co₂Si ends, before relaxing and in one cell of its face, in CoSi, Co at 1.1 Å, Co at 1.5 Å, CoSi at 2.4 Å", "Ti₃Al ends, before relaxing and in one cell of its face, in TiAl, Ti₂ at 0.8 Å, Ti₂ at 2.5 Å"], "other_endings": ["in the same DFT with Ti₃Al ending in Ti₂, TiAl at 0.8 Å, TiAl at 2.5 Å, which ranks 0.10 J/m² behind: contact potential −1.26 eV and work of separation 4.38 J/m², with a bare work function of 3.52 eV for Ti₃Al and Ti–Co nearest across (its joined cell's furthest atom, of Ti, moved 1.12 Å)", "another pair of endings ties with the first, in this ranking or in the potential's alone, so its values could have come first"], "bonding": "shortest distance across 2.31 Å (Al–Co, the film's atom first); contacts within 1.17 times their covalent radii and 0.7 Å of both atoms' shortest: Al–Co 9.5 per nm² at 2.31–2.77 Å, Ti–Co 24.7 per nm² at 2.31–3.02 Å, Al–Si 3.8 per nm² at 2.47–2.59 Å, Ti–Si 15.2 per nm² at 2.56–2.80 Å", "structure": {"cell_A": [[0.0, 4.798, 0.0], [-10.978, 0.0, 0.0], [0.0, 0.0, 40.96]], "symbols": "Co Si Co Co Si Co Co Si Co Co Si Co Co Si Co Co Si Co Co Si Co Co Si Co Co Si Co Co Si Co Co Si Co Co Si Co Co Si Co Co Si Co Co Si Co Co Si Co Co Si Co Co Si Co Co Si Co Co Si Co Co Si Co Co Si Co Co Si Co Co Si Co Ti Al Ti Ti Ti Ti Al Ti Ti Al Ti Ti Ti Ti Al Ti Ti Al Ti Ti Ti Ti Al Ti Ti Al Ti Ti Ti Ti Al Ti Ti Al Ti Ti Ti Ti Al Ti Ti Al Ti Ti Ti Ti Al Ti", "substrate_atoms": 72, "positions_from_the_learned_potential_A": [[-6.4, 1.4, 6.67], [-6.41, 3.73, 6.82], [-4.58, 0.18, 7.58], [-4.58, 2.61, 7.94], [-6.41, 1.5, 8.85], [-6.4, 3.97, 9.11], [-4.58, 0.81, 9.95], [-4.57, 3.32, 10.24], [-6.4, 2.22, 11.05], [-6.4, 4.62, 11.49], [-4.57, 0.95, 12.25], [-4.57, 3.22, 12.54], [-6.4, 1.57, 13.44], [-6.4, 3.84, 13.73], [-4.57, 0.18, 14.48], [-4.57, 2.57, 14.91], [-6.44, 1.46, 15.73], [-6.42, 3.97, 15.98], [-4.58, 0.84, 16.83], [-4.58, 3.34, 17.09], [-6.37, 2.22, 17.97], [-6.32, 4.63, 18.32], [-4.54, 1.08, 19.1], [-4.59, 3.28, 19.43], [-2.75, 1.4, 6.67], [-2.75, 3.73, 6.82], [-0.92, 0.18, 7.58], [-0.92, 2.61, 7.94], [-2.75, 1.5, 8.85], [-2.75, 3.97, 9.11], [-0.92, 0.81, 9.95], [-0.91, 3.32, 10.24], [-2.74, 2.22, 11.05], [-2.74, 4.62, 11.49], [-0.91, 0.95, 12.25], [-0.91, 3.22, 12.54], [-2.74, 1.57, 13.44], [-2.74, 3.84, 13.73], [-0.91, 0.18, 14.51], [-0.9, 2.58, 14.94], [-2.71, 1.45, 15.73], [-2.73, 3.98, 15.99], [-0.89, 0.81, 16.95], [-0.91, 3.31, 17.14], [-2.78, 2.22, 17.96], [-2.82, 4.61, 18.35], [-1.09, 1.1, 19.19], [-1.14, 3.38, 19.45], [-10.06, 1.4, 6.67], [-10.07, 3.73, 6.82], [-8.24, 0.18, 7.58], [-8.24, 2.61, 7.94], [-10.06, 1.5, 8.85], [-10.06, 3.97, 9.11], [-8.24, 0.81, 9.95], [-8.23, 3.32, 10.24], [-10.06, 2.22, 11.05], [-10.06, 4.62, 11.49], [-8.23, 0.95, 12.25], [-8.23, 3.22, 12.54], [-10.06, 1.57, 13.44], [-10.06, 3.84, 13.73], [-8.24, 0.18, 14.51], [-8.25, 2.58, 14.94], [-10.07, 1.46, 15.74], [-10.06, 4.0, 16.06], [-8.26, 0.83, 16.94], [-8.24, 3.32, 17.17], [-10.08, 2.28, 18.1], [-10.06, 4.71, 18.9], [-8.06, 1.06, 19.17], [-8.01, 3.29, 19.47], [-0.47, 2.3, 34.29], [-3.21, 2.3, 34.16], [-1.84, 4.7, 33.33], [-4.57, 4.69, 33.33], [-4.61, 2.3, 31.75], [-1.83, 2.3, 31.74], [-3.22, 4.7, 30.87], [-5.96, 4.7, 30.77], [-3.22, 2.3, 29.31], [-0.47, 2.3, 29.21], [-4.6, 4.69, 28.35], [-1.83, 4.7, 28.35], [-1.84, 2.3, 26.71], [-4.6, 2.29, 26.71], [-5.96, 4.7, 25.85], [-3.21, 4.7, 25.75], [-0.49, 2.31, 24.14], [-3.23, 2.28, 24.17], [-1.98, 4.68, 23.38], [-4.62, 4.69, 23.36], [-4.64, 2.25, 21.65], [-1.87, 2.22, 21.58], [-3.16, 4.58, 20.86], [-6.1, 4.67, 20.77], [-5.96, 2.3, 34.29], [-8.7, 2.3, 34.16], [-7.33, 4.7, 33.33], [-10.06, 4.69, 33.33], [-10.1, 2.3, 31.75], [-7.31, 2.3, 31.74], [-8.71, 4.7, 30.87], [-0.47, 4.7, 30.77], [-8.71, 2.3, 29.31], [-5.96, 2.3, 29.21], [-10.09, 4.69, 28.35], [-7.32, 4.7, 28.35], [-7.33, 2.3, 26.71], [-10.09, 2.29, 26.71], [-0.47, 4.7, 25.85], [-8.7, 4.7, 25.75], [-5.97, 2.29, 24.28], [-8.69, 2.31, 24.2], [-7.25, 4.7, 23.44], [-10.01, 4.72, 23.47], [-10.09, 2.28, 20.54], [-7.44, 2.3, 21.67], [-8.79, 4.66, 21.19], [-0.45, 4.62, 21.31]], "relaxed_positions_A": [[-6.4, 1.4, 6.67], [-6.41, 3.73, 6.82], [-4.58, 0.18, 7.58], [-4.58, 2.61, 7.94], [-6.41, 1.5, 8.85], [-6.4, 3.97, 9.11], [-4.58, 0.81, 9.95], [-4.57, 3.32, 10.24], [-6.4, 2.22, 11.05], [-6.4, 4.62, 11.49], [-4.57, 0.95, 12.25], [-4.57, 3.22, 12.54], [-6.4, 1.57, 13.44], [-6.4, 3.84, 13.73], [-4.57, 0.2, 14.5], [-4.57, 2.59, 14.94], [-6.43, 1.46, 15.75], [-6.42, 3.98, 15.99], [-4.57, 0.84, 16.86], [-4.57, 3.35, 17.13], [-6.36, 2.21, 18.01], [-6.33, 4.62, 18.34], [-4.54, 1.06, 19.16], [-4.57, 3.26, 19.46], [-2.75, 1.4, 6.67], [-2.75, 3.73, 6.82], [-0.92, 0.18, 7.58], [-0.92, 2.61, 7.94], [-2.75, 1.5, 8.85], [-2.75, 3.97, 9.11], [-0.92, 0.81, 9.95], [-0.91, 3.32, 10.24], [-2.74, 2.22, 11.05], [-2.74, 4.62, 11.49], [-0.91, 0.95, 12.25], [-0.91, 3.22, 12.54], [-2.74, 1.57, 13.44], [-2.74, 3.84, 13.73], [-0.91, 0.2, 14.52], [-0.9, 2.59, 14.95], [-2.71, 1.46, 15.75], [-2.72, 3.98, 16.01], [-0.88, 0.82, 16.97], [-0.91, 3.32, 17.18], [-2.77, 2.2, 18.01], [-2.8, 4.6, 18.38], [-1.08, 1.09, 19.23], [-1.1, 3.37, 19.49], [-10.06, 1.4, 6.67], [-10.07, 3.73, 6.82], [-8.24, 0.18, 7.58], [-8.24, 2.61, 7.94], [-10.06, 1.5, 8.85], [-10.06, 3.97, 9.11], [-8.24, 0.81, 9.95], [-8.23, 3.32, 10.24], [-10.06, 2.22, 11.05], [-10.06, 4.62, 11.49], [-8.23, 0.95, 12.25], [-8.23, 3.22, 12.54], [-10.06, 1.57, 13.44], [-10.06, 3.84, 13.73], [-8.24, 0.2, 14.52], [-8.25, 2.6, 14.96], [-10.06, 1.45, 15.75], [-10.06, 3.99, 16.07], [-8.26, 0.84, 16.97], [-8.24, 3.34, 17.2], [-10.07, 2.27, 18.11], [-10.06, 4.72, 18.87], [-8.06, 1.07, 19.22], [-8.05, 3.29, 19.48], [-0.49, 2.26, 34.35], [-3.23, 2.27, 34.22], [-1.86, 4.67, 33.38], [-4.59, 4.66, 33.39], [-4.63, 2.27, 31.81], [-1.84, 2.27, 31.8], [-3.23, 4.66, 30.92], [-5.98, 4.66, 30.83], [-3.23, 2.27, 29.36], [-0.49, 2.26, 29.27], [-4.61, 4.66, 28.41], [-1.85, 4.67, 28.41], [-1.85, 2.27, 26.77], [-4.62, 2.26, 26.77], [-5.98, 4.66, 25.91], [-3.23, 4.66, 25.81], [-0.52, 2.28, 24.2], [-3.26, 2.25, 24.21], [-2.01, 4.65, 23.43], [-4.66, 4.64, 23.45], [-4.67, 2.17, 21.71], [-1.88, 2.18, 21.64], [-3.18, 4.53, 20.92], [-6.12, 4.59, 20.78], [-5.98, 2.26, 34.35], [-8.72, 2.27, 34.22], [-7.35, 4.67, 33.38], [-10.08, 4.66, 33.39], [-10.12, 2.27, 31.81], [-7.33, 2.27, 31.8], [-8.72, 4.66, 30.92], [-0.49, 4.66, 30.83], [-8.72, 2.27, 29.36], [-5.98, 2.26, 29.27], [-10.1, 4.66, 28.41], [-7.34, 4.67, 28.41], [-7.34, 2.27, 26.77], [-10.11, 2.26, 26.77], [-0.49, 4.66, 25.91], [-8.72, 4.66, 25.81], [-5.98, 2.26, 24.35], [-8.71, 2.28, 24.23], [-7.28, 4.66, 23.52], [-9.99, 4.7, 23.49], [-10.12, 2.23, 20.59], [-7.46, 2.23, 21.7], [-8.81, 4.61, 21.21], [-0.48, 4.59, 21.36]], "largest_force_eV_per_A": 0.031}, "notes_on_the_results": {"warnings": ["Co₂Si relaxed to a volume 6% under that of the measured structure from which it started."]}, "run_times": ["structure search with the learned potential PET-MAD and D3 (120 atoms): 235 s on 16 vCPUs (AMD EPYC).", "r²SCAN+rVV10 relaxation of a slab in our DFT code, 5 runs (48 to 120 atoms): 60 to 595 s each on 16 vCPUs (AMD EPYC, Intel Xeon).", "r²SCAN+rVV10 single point of a slab in our DFT code, 5 runs (48 to 120 atoms): 93 to 592 s each on 16 vCPUs (AMD EPYC, Intel Xeon)."]}